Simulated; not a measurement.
{"formula": "BaAuIn", "space_group": "P-6m2", "property": "plasma frequency and Fermi velocity", "method": {"name": "r²SCAN", "program": "The DFT code and BoltzTraP2 26.3.1", "known_error": "In our tests on 28 metals, its plasma frequencies missed the measured ones by 13% in the median and were mostly too high, most of all in the magnets Fe and FeSn, at 1.7 and 2.6 times the measured."}, "notes": ["BoltzTraP2 interpolated the bands from 192 irreducible k-points. The sums over the Fermi surface are at 300 K, without spin–orbit coupling. The plasma frequency is Drude's, unscreened. All electrons are taken to have one mean free path λ, which isn't calculated. Correlations that make electrons heavier are left out."], "caution": "The crystal's structure or ground state is in some doubt; see the notes after the results.", "values": {"plasma_frequency_eV": 4.63, "rms_fermi_velocity_1e5_m_per_s": 6.52, "resistivity_times_mean_free_path_1e-16_ohm_m2": 16.2, "lowest_plasma_frequency_eV": 4.34, "highest_plasma_frequency_eV": 4.77, "resistivity_times_mean_free_path_along_best_axis_1e-16_ohm_m2": 14.4, "resistivity_times_mean_free_path_along_worst_axis_1e-16_ohm_m2": 17.2}, "structure": {"cell": {"a": 4.894, "c": 4.517}, "sites": [["Ba", "1a", 0, 0, 0], ["Au", "1d", "1/3", "2/3", 0.5], ["In", "1f", "2/3", "1/3", 0.5]], "relaxed_in": "r²SCAN", "starting_structure": "a calculated one from the Alexandria database"}, "ground_state": {"method": "r²SCAN", "program": "dft", "energy_above_hull_meV_per_atom": 42, "magnetic_order": "none"}, "notes_on_the_results": {"notes": ["The plasma frequency is 4.77 eV in the ab plane and 4.34 along c, with a root mean square of 4.63. On their own k-mesh, these sums have 0.60 states per eV and atom at the Fermi level.", "The resistivity times λ is 17.2 × 10⁻¹⁶ Ω m² in the ab plane and 14.4 along c, with a harmonic mean of 16.2.", "The remaining notes are on the crystal's structure and ground state.", "Another structure of this formula, one built by analogy with a form of SrAuIn, in space group Pnma, lies 22 meV per atom below the crystal."]}, "run_times": {"this_property": ["r²SCAN single point with band energies, 3 runs (3 atoms, 576 k-points): from 14 s (bands at 84 k-points) to 17 s (bands at 320 k-points) on 4 vCPUs (Intel Xeon), summing to 45 s.", "BoltzTraP2, band interpolation and Boltzmann transport, 2 runs (3 atoms, 3 bands): 7 s (84 irreducible k-points) and 8 s (192 irreducible k-points) on 4 vCPUs (AMD EPYC).", "Together these used 4.0 vCPU-minutes."]}}